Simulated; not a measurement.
{"material": "amorphous SiO₂/largely crystalline HfO₂ with an oxide layer of Al, at 10.9×10¹⁴ cations/cm²", "family": "thinner and thicker dipole layers between amorphous silica and largely crystalline hafnia", "design": {"dopant": "Al", "codopant": null, "share": 50, "cations": 12}, "added_cations_1e14_per_cm2": {"Al": 10.88}, "method": "Learned potentials made this structure. NEP89 quenched the two films, and PET-MAD relaxed them, and then, with every mass set to 25 u, melted the middle of the stack at 5000 K, held it at 3200 K for 4.5 ps, cooled it to 1400 K in 9 ps and then to 100 K, and relaxed it. r²SCAN at 500 eV (PAW, Γ point, dipole correction) then relaxed it for up to 12 steps, towards 0.12 eV/Å. Atoms tagged 0 stayed where the potentials put them, and those tagged 2 moved as one body. The undoped stacks' and crystalline oxides' values were calculated beforehand in the DFT code, with the same PAW files. A threshold shift is the vacuum step of a blank, which is the same stack with a layer of HfO₂, less this stack's. The blank's layer has as many cations as this one. What HSE06 adds to the blank is taken from a blank with eight. No cell was tested for whether bonds still join the silica to the hafnia.", "check_against_measurements": "At this dose the method failed its check. With La, Al and Y, mean shifts from the blank were 0.37 V off, where predicting no shift gives 0.29, though the three came out in the measured order. From the stack with no layer, which wasn't the check's zero, they were 0.20 V off. The measured values were interpolated or scaled from other doses, and the other elements and quantities are unchecked at this one. Measured with Al alone, in other stacks: +40 mV for each 10¹⁴/cm² (Suarez-Segovia et al., IEEE Electron Device Letters), and +0.12 V for 0.56 nm of its oxide (Zheng et al., IEEE Transactions on Electron Devices, 2022).", "limits": "There is no silicon channel, gate metal or fixed charge, and the layer was put at the interface by hand. The potentials have no explicit long-range electrostatics. PET-MAD's energies favour large dipoles more than r²SCAN's do, so it probably exaggerates differences between layers. The slab's free faces can set its gap. The melt's height is fixed by an assumed volume for each oxide, which the added thickness mostly repeats.", "note": "This is one small glass. Its step scatters from glass to glass by 0.6 to 1.2 V, depending on the layer, so only the mean of many is a prediction. A state's shares are as the DFT code divides it among the atoms, and another division would give other shares.", "zero_of_the_shifts": "The blank only adds HfO₂ to HfO₂, which should shift nothing, yet its vacuum step lies 0.41 ± 0.05 V from that of the stack with no layer, for an unknown cause. So the zero of these shifts is unsure by about that much, and those from the blank were mostly more negative than the measured ones.", "threshold_shift_of_all_cells_V": {"mean": 0.295, "standard_error": 0.088, "cells": 125, "mean_from_the_stack_with_no_layer": 0.718}, "r2SCAN": {"vacuum_step_hafnia_less_silica_eV": -1.373, "slab_gap_eV": 4.344, "highest_filled_state_shares": {"O": 0.95, "Si": 0.0, "Hf": 0.04, "Al": 0.01}, "lowest_empty_state_shares": {"O": 0.4, "Si": 0.0, "Hf": 0.6, "Al": 0.0}, "threshold_shift_V": 0.231, "largest_force_left_eV_per_angstrom": 0.084, "dopants": {"Al": {"effective_coordination_number": 4.27, "oxygen_bond_angstrom": 1.803, "share_of_its_oxygens_on_Si": 0.34, "share_of_its_oxygens_on_Hf": 0.63}}, "Si_O_Si_bridges": 40, "oxygens_on_one_Si": 16, "O_O_bonds": 0}, "structure_from_the_learned_potentials": {"cell_angstrom": [10.5, 10.5, 30.0], "elements": "O O O O O O Si O Si Si Si O O O O O Si Si Si O O O O O O Si Si Si O O O Si O O O O Si O O O O Si O O O O Si Si O O Si Si O O Si O O O O O Si Si Si Si O O O Si O O O Si O O Hf O O Hf O Hf O O O Hf O Hf O O O O Hf O Hf Hf Hf Hf O O O O O O Hf O O O Hf O Hf O O O O Hf O O Hf Hf O O O Hf O O Hf O Hf O O O Hf Hf O O O Hf Hf O O O O Hf O O O O O Al Al Al O Al O O O O O Al O O Al O O Al O O Al Al Al O Al O Al O", "tags": "101110011011010001010010011000100001011110010000100011110011111001010101211122122221221112212111211211222111121122221212211221122111221221112221111111111111111111111111111111", "positions_angstrom": [[9.472, 3.106, 12.762], [5.072, 6.774, 6.766], [2.272, 6.403, 13.492], [7.642, 4.736, 11.74], [1.846, 8.304, 11.989], [7.881, 7.636, 6.429], [1.552, 8.604, 6.772], [5.7, 8.895, 10.801], [2.984, 5.577, 9.971], [4.148, 9.952, 6.604], [6.566, 2.268, 14.536], [2.985, 4.169, 10.784], [2.979, 3.093, 6.674], [9.51, 6.867, 12.688], [3.766, 5.393, 8.496], [9.77, 1.144, 8.861], [4.413, 2.364, 6.905], [5.403, 9.036, 12.373], [8.202, 1.289, 9.265], [7.468, 3.192, 15.549], [1.189, 4.68, 8.255], [5.832, 3.13, 6.597], [1.958, 0.31, 12.44], [2.469, 7.542, 7.636], [9.342, 5.638, 5.708], [3.063, 7.296, 12.324], [3.491, 0.742, 12.108], [9.357, 4.074, 6.155], [6.7, 7.83, 8.621], [0.802, 9.751, 7.635], [1.519, 6.319, 9.94], [0.252, 5.694, 9.116], [4.373, 0.968, 6.057], [9.897, 6.681, 8.116], [2.63, 5.498, 6.173], [8.072, 7.814, 10.926], [3.447, 0.871, 9.058], [5.032, 2.609, 14.94], [0.758, 9.866, 10.202], [3.704, 6.607, 11.01], [1.534, 3.542, 12.904], [7.42, 2.819, 6.877], [1.883, 1.278, 8.875], [0.255, 2.768, 15.224], [0.444, 3.66, 6.067], [4.423, 2.023, 8.493], [1.805, 4.212, 6.798], [0.62, 0.262, 8.874], [10.014, 9.622, 12.418], [3.784, 10.035, 8.197], [9.432, 7.019, 6.576], [6.34, 7.835, 7.043], [6.916, 0.755, 14.917], [9.712, 5.234, 10.21], [7.073, 8.734, 9.935], [4.681, 10.404, 12.838], [8.34, 2.939, 5.469], [7.462, 1.465, 7.81], [3.986, 4.641, 13.291], [3.764, 0.466, 10.554], [10.098, 8.892, 15.531], [0.168, 3.512, 13.795], [3.062, 3.71, 12.362], [3.541, 6.37, 7.221], [8.438, 3.956, 7.553], [7.699, 10.224, 9.688], [2.795, 9.296, 5.899], [8.023, 3.187, 11.971], [5.598, 9.187, 6.479], [6.923, 2.523, 12.97], [0.24, 7.899, 6.032], [0.978, 9.675, 11.787], [7.746, 3.081, 22.513], [6.574, 1.31, 20.881], [2.244, 6.457, 20.463], [5.132, 8.058, 17.971], [7.746, 10.082, 22.514], [3.907, 1.327, 23.01], [5.882, 6.02, 19.656], [1.242, 6.576, 24.105], [7.79, 1.329, 24.47], [10.274, 6.578, 22.712], [10.273, 3.078, 22.714], [7.356, 3.907, 17.304], [2.537, 4.827, 24.482], [1.242, 3.076, 24.106], [1.121, 4.862, 20.38], [0.332, 10.237, 15.94], [9.039, 1.603, 20.861], [7.789, 4.829, 24.468], [6.497, 3.076, 24.1], [8.869, 10.235, 18.962], [9.16, 4.828, 22.998], [10.02, 1.526, 19.102], [0.657, 4.219, 16.631], [5.125, 1.558, 19.532], [0.096, 1.327, 24.526], [1.138, 1.408, 20.449], [3.593, 10.448, 18.937], [5.35, 1.326, 24.531], [1.183, 8.231, 20.116], [5.394, 1.524, 17.455], [1.243, 10.076, 24.106], [0.095, 4.828, 24.528], [2.496, 6.58, 22.524], [8.415, 4.695, 20.825], [10.002, 8.595, 19.048], [0.759, 2.966, 18.263], [2.186, 3.184, 20.343], [10.272, 10.076, 22.715], [0.555, 7.894, 14.777], [6.062, 10.272, 18.929], [5.02, 10.077, 22.718], [6.496, 6.576, 24.099], [2.537, 1.33, 24.483], [5.349, 8.326, 24.531], [2.294, 10.161, 20.335], [9.16, 1.327, 22.998], [3.591, 3.128, 18.85], [2.495, 3.081, 22.523], [7.747, 6.581, 22.513], [7.666, 6.527, 20.458], [3.419, 6.424, 18.818], [2.537, 8.329, 24.48], [3.909, 8.326, 23.009], [8.962, 8.39, 20.844], [4.725, 10.014, 17.299], [5.349, 4.827, 24.531], [7.789, 8.328, 24.468], [6.416, 8.257, 20.554], [7.401, 10.027, 20.409], [4.007, 2.746, 16.589], [0.095, 8.326, 24.528], [5.02, 3.077, 22.718], [2.782, 8.789, 16.973], [6.497, 10.076, 24.1], [9.16, 8.327, 22.998], [8.859, 6.868, 18.871], [0.888, 10.27, 18.548], [3.688, 8.238, 20.811], [5.021, 6.576, 22.717], [3.907, 4.826, 23.01], [2.495, 10.083, 22.524], [3.701, 4.804, 20.833], [8.02, 2.3, 10.531], [9.216, 4.881, 17.024], [8.341, 2.707, 18.654], [7.667, 2.944, 20.604], [8.67, 6.05, 11.301], [4.813, 4.602, 19.24], [1.319, 6.1, 17.091], [4.974, 7.609, 19.668], [6.898, 8.957, 13.075], [8.708, 8.953, 14.644], [0.086, 5.049, 14.439], [3.744, 2.265, 12.416], [7.103, 6.287, 16.645], [3.32, 5.381, 14.702], [3.632, 1.382, 20.941], [6.083, 3.415, 19.754], [8.72, 8.507, 12.678], [5.333, 4.297, 17.425], [2.662, 4.148, 15.825], [5.63, 7.218, 16.492], [4.405, 7.916, 12.997], [3.083, 0.868, 16.522], [2.815, 7.01, 17.189], [1.769, 10.254, 16.929], [0.457, 6.578, 13.709], [4.067, 6.513, 15.896], [8.755, 6.56, 17.144], [9.587, 8.133, 16.932], [7.062, 9.601, 14.756], [5.872, 8.863, 15.781]]}, "structure_after_r2SCAN": {"cell_angstrom": [10.5, 10.5, 30.0], "elements": "O O O O O O Si O Si Si Si O O O O O Si Si Si O O O O O O Si Si Si O O O Si O O O O Si O O O O Si O O O O Si Si O O Si Si O O Si O O O O O Si Si Si Si O O O Si O O O Si O O Hf O O Hf O Hf O O O Hf O Hf O O O O Hf O Hf Hf Hf Hf O O O O O O Hf O O O Hf O Hf O O O O Hf O O Hf Hf O O O Hf O O Hf O Hf O O O Hf Hf O O O Hf Hf O O O O Hf O O O O O Al Al Al O Al O O O O O Al O O Al O O Al O O Al Al Al O Al O Al O", "tags": "101110011011010001010010011000100001011110010000100011110011111001010101211122122221221112212111211211222111121122221212211221122111221221112221111111111111111111111111111111", "positions_angstrom": [[9.466, 3.11, 12.664], [5.072, 6.774, 6.766], [2.25, 6.356, 13.402], [7.6, 4.743, 11.701], [1.872, 8.305, 11.935], [7.881, 7.636, 6.429], [1.552, 8.604, 6.772], [5.668, 8.894, 10.758], [2.98, 5.568, 9.953], [4.148, 9.952, 6.604], [6.555, 2.223, 14.466], [2.97, 4.145, 10.724], [2.979, 3.093, 6.674], [9.494, 6.845, 12.627], [3.766, 5.393, 8.496], [9.77, 1.144, 8.861], [4.413, 2.364, 6.905], [5.387, 9.015, 12.333], [8.202, 1.289, 9.265], [7.427, 3.153, 15.488], [1.189, 4.68, 8.255], [5.832, 3.13, 6.597], [1.948, 0.3, 12.439], [2.469, 7.542, 7.636], [9.342, 5.638, 5.708], [3.063, 7.279, 12.278], [3.479, 0.719, 12.093], [9.357, 4.074, 6.155], [6.7, 7.83, 8.621], [0.802, 9.751, 7.635], [1.515, 6.315, 9.943], [0.252, 5.694, 9.116], [4.373, 0.968, 6.057], [9.897, 6.681, 8.116], [2.63, 5.498, 6.173], [8.061, 7.811, 10.891], [3.447, 0.871, 9.058], [5.007, 2.546, 14.812], [0.758, 9.861, 10.191], [3.719, 6.593, 10.972], [1.528, 3.521, 12.826], [7.42, 2.819, 6.877], [1.883, 1.278, 8.875], [0.219, 2.719, 15.119], [0.444, 3.66, 6.067], [4.423, 2.023, 8.493], [1.805, 4.212, 6.798], [0.62, 0.262, 8.874], [10.018, 9.595, 12.394], [3.784, 10.035, 8.197], [9.432, 7.019, 6.576], [6.34, 7.835, 7.043], [6.929, 0.712, 14.836], [9.703, 5.217, 10.193], [7.061, 8.742, 9.924], [4.666, 10.378, 12.822], [8.34, 2.939, 5.469], [7.462, 1.465, 7.81], [3.994, 4.622, 13.202], [3.752, 0.429, 10.543], [10.082, 8.838, 15.419], [0.157, 3.484, 13.705], [3.059, 3.684, 12.293], [3.541, 6.37, 7.221], [8.438, 3.956, 7.553], [7.693, 10.229, 9.691], [2.795, 9.296, 5.899], [8.001, 3.198, 11.92], [5.598, 9.187, 6.479], [6.926, 2.497, 12.909], [0.24, 7.899, 6.032], [0.982, 9.662, 11.771], [7.668, 3.004, 22.331], [6.506, 1.256, 20.702], [2.185, 6.37, 20.282], [5.07, 7.997, 17.823], [7.667, 10.006, 22.332], [3.829, 1.251, 22.828], [5.834, 5.945, 19.495], [1.163, 6.5, 23.923], [7.711, 1.253, 24.288], [10.195, 6.502, 22.529], [10.194, 3.002, 22.531], [7.278, 3.872, 17.236], [2.458, 4.75, 24.299], [1.164, 3.0, 23.924], [1.066, 4.781, 20.215], [0.269, 10.201, 15.836], [8.968, 1.51, 20.688], [7.711, 4.752, 24.286], [6.418, 2.999, 23.918], [8.831, 10.152, 18.782], [9.081, 4.751, 22.816], [9.97, 1.436, 18.941], [0.604, 4.165, 16.538], [5.062, 1.485, 19.357], [0.017, 1.25, 24.344], [1.064, 1.325, 20.299], [3.55, 10.375, 18.776], [5.271, 1.249, 24.349], [1.135, 8.138, 19.946], [5.332, 1.455, 17.29], [1.164, 9.999, 23.924], [0.017, 4.752, 24.345], [2.417, 6.504, 22.342], [8.337, 4.618, 20.636], [9.956, 8.51, 18.893], [0.742, 2.889, 18.14], [2.117, 3.094, 20.156], [10.194, 10.0, 22.533], [0.571, 7.877, 14.659], [6.022, 10.21, 18.751], [4.942, 10.0, 22.536], [6.418, 6.499, 23.917], [2.458, 1.254, 24.3], [5.27, 8.249, 24.349], [2.237, 10.089, 20.156], [9.081, 1.251, 22.816], [3.543, 3.051, 18.673], [2.416, 3.005, 22.341], [7.668, 6.504, 22.331], [7.614, 6.464, 20.285], [3.4, 6.321, 18.658], [2.459, 8.253, 24.298], [3.83, 8.25, 22.826], [8.907, 8.318, 20.671], [4.674, 9.951, 17.127], [5.271, 4.75, 24.349], [7.71, 8.252, 24.286], [6.366, 8.193, 20.381], [7.347, 9.971, 20.218], [3.951, 2.687, 16.436], [0.016, 8.249, 24.346], [4.942, 3.0, 22.536], [2.729, 8.724, 16.823], [6.418, 9.999, 23.918], [9.082, 8.25, 22.816], [8.821, 6.788, 18.714], [0.86, 10.187, 18.404], [3.638, 8.152, 20.635], [4.942, 6.499, 22.534], [3.829, 4.75, 22.828], [2.416, 10.006, 22.342], [3.647, 4.713, 20.652], [7.993, 2.322, 10.488], [9.171, 4.803, 16.91], [8.319, 2.626, 18.504], [7.615, 2.866, 20.414], [8.64, 6.044, 11.254], [4.737, 4.546, 19.053], [1.287, 6.032, 16.99], [4.93, 7.536, 19.512], [6.89, 8.944, 12.998], [8.686, 8.886, 14.551], [0.066, 5.017, 14.351], [3.742, 2.244, 12.361], [7.061, 6.226, 16.527], [3.291, 5.33, 14.601], [3.558, 1.317, 20.76], [6.06, 3.354, 19.498], [8.714, 8.485, 12.618], [5.245, 4.264, 17.242], [2.61, 4.094, 15.688], [5.59, 7.156, 16.36], [4.406, 7.885, 12.963], [3.032, 0.803, 16.363], [2.778, 6.957, 17.053], [1.73, 10.192, 16.787], [0.443, 6.543, 13.624], [4.023, 6.472, 15.767], [8.722, 6.482, 16.995], [9.571, 8.046, 16.792], [7.058, 9.56, 14.677], [5.846, 8.798, 15.649]]}, "run_times": ["melt and quench of 2 cells with the learned potential PET-MAD, 64 runs (174 atoms): 3,056 to 6,190 s each on 4 vCPUs (AMD EPYC).", "r²SCAN relaxation, 128 runs (174 atoms): 103 to 1,002 s each on 16 vCPUs (AMD EPYC, Intel Xeon).", "HSE06 single point, 4 runs (174 atoms): 357 to 930 s each on 16 vCPUs (AMD EPYC, Intel Xeon)."]}